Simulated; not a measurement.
{"material": "amorphous Hf₈₂Si₁₈ oxide", "family": "amorphous high-κ oxides", "design": {"base": "Hf", "second": "Si", "second_percent": 18, "third": null, "third_percent": 0, "fourth": null, "fourth_percent": 0, "nitrogen": 0}, "nominal_atomic_percent": {"Hf": 27.33, "O": 66.67, "Si": 6.0}, "method": "One cell of this glass, which learned potentials quenched from the melt and DFT then relaxed. One cell's values scatter about the glass's. Springs kept the hot anions from pairing. So fast a quench leaves more disorder than a real glass has, and the composition may really crystallise or unmix. VASP then calculated the cells in r²SCAN+rVV10 at one k-point, without spin. A cell counts as relaxed if no force is over 0.15 eV/Å. A learned potential proposes how the ions follow a strain or a field, and directions in which it slides are pinned. That can leave one cell's modulus a fifth too high. The moduli are Voigt's averages, an upper bound. Neighbours are counted within 1.32 times the cation's usual distance to its three nearest anions, and their means are over the cations. The mean bond length averages each kind of bond's median. The formation energy is from the elements' crystals and molecules, whose runs had their own cutoff and k-meshes, with no correction. The electrons' responses are plain r²SCAN's. The spectrum is of independent electrons on a finer mesh, with the empty bands raised by HSE06's shift. Tauc's line is fitted where α is 30,000 to 200,000 per cm, and no gap is given where it ends well below the cells' lowest transitions. The index is at 633 nm, from ε∞ in a finite field, with that spectrum's dispersion.", "check_against_measurements": {"summary": "Against measurements on dense films and bulk glasses of oxides and oxynitrides, this method's mean error, and its root-mean-square error in a change, were: density 1% low and 5% (45 cases); Young's modulus 18% low and 21% (29 cases); index 1% high and 3% (34 cases); dielectric constant κ 3% low and 37% (76 cases); Tauc gap 13% low and 23% (31 cases, and 1 with no value). Over amorphous materials of all sorts, they were 1% high and 2% for 50 bond lengths, and 1% high and 13% for 53 coordination numbers. No formation energy or thermal conductivity was compared.", "properties": {"density": {"bar": "met", "least_change_taken_as_resolved": "12%"}, "Young's modulus": {"bar": "missed, with an error in a change of 21% (23% among films), against a bar of 11% and 64% for predicting no change", "least_change_taken_as_resolved": "26%"}, "refractive index": {"bar": "missed, with an error in a change of 4.1% among films, against a bar of 3.5% and 19% for predicting no change", "least_change_taken_as_resolved": "7%"}, "dielectric constant κ": {"bar": "missed, with an error in a change of 37% (45% among films), against a bar of 15% and 90% for predicting no change", "least_change_taken_as_resolved": "57%"}, "Tauc gap": {"bar": "missed, with an error in a change of 23%, against a bar of 9% and 39% for predicting no change", "least_change_taken_as_resolved": "26%"}, "mean bond length": {"bar": "missed, with an error in a change of 2.7% among films, against a bar of 2% and 22% for predicting no change", "least_change_taken_as_resolved": "4%"}, "mean coordination number": {"bar": "missed, with an error in a change of 13% (15% among films), against a bar of 10% and 69% for predicting no change", "least_change_taken_as_resolved": "17%"}}}, "atoms_in_the_cell": {"Hf": 27, "O": 66, "Si": 6}, "density_g_per_cm3": 7.886, "youngs_modulus_gpa": 128.268, "mean_coordination": 5.818, "mean_bond_length_angstrom": 2.037, "formation_energy_ev_per_atom": -3.569, "static_dielectric_constant": 14.603, "refractive_index": 1.96, "tauc_gap_ev": 5.825, "bulk_modulus_gpa": 111.369, "shear_modulus_gpa": 49.03, "electronic_dielectric_constant": 3.743, "hse06_gap_between_levels_at_gamma_ev": 5.84, "failures": [], "structure_from_the_learned_potential": {"cubic_cell_side_angstrom": 10.881, "positions_angstrom": {"Hf": [[6.54, 5.304, 10.466], [8.821, 8.932, 8.744], [6.419, 3.787, 2.767], [5.881, 1.352, 5.238], [6.224, 8.517, 5.726], [10.485, 7.243, 6.225], [3.871, 10.726, 2.39], [0.94, 10.038, 3.629], [3.351, 10.807, 6.895], [4.467, 2.365, 0.002], [6.975, 8.88, 0.849], [6.289, 10.699, 8.355], [4.741, 7.458, 2.827], [10.029, 9.778, 0.971], [2.401, 10.462, 9.891], [9.317, 1.843, 3.503], [1.054, 1.972, 1.404], [9.148, 10.855, 6.159], [3.667, 3.705, 5.59], [10.133, 1.322, 9.149], [2.891, 7.027, 8.462], [10.601, 5.414, 8.98], [3.539, 4.745, 1.605], [2.646, 8.11, 5.46], [9.874, 4.911, 3.37], [1.729, 7.786, 1.042], [0.066, 3.323, 6.615]], "O": [[6.905, 9.444, 9.835], [1.48, 5.626, 2.108], [2.068, 0.826, 2.785], [8.493, 8.784, 2.386], [5.246, 9.243, 1.795], [1.964, 3.417, 6.47], [3.616, 8.659, 7.162], [9.194, 6.916, 4.492], [7.678, 1.945, 2.163], [1.482, 7.269, 6.962], [2.631, 8.345, 9.949], [2.517, 3.17, 0.765], [0.909, 1.244, 10.414], [5.138, 5.415, 2.782], [10.546, 3.205, 2.26], [0.695, 8.41, 4.848], [8.853, 5.592, 10.225], [6.423, 7.013, 0.672], [8.911, 8.126, 0.003], [10.429, 0.536, 2.117], [4.485, 2.67, 8.923], [6.279, 1.396, 10.716], [1.776, 0.05, 8.09], [4.67, 4.541, 10.847], [6.403, 1.781, 7.412], [10.333, 5.235, 6.936], [8.112, 10.687, 0.885], [9.782, 7.204, 8.281], [9.867, 9.147, 6.878], [2.795, 4.194, 3.77], [10.356, 0.24, 4.557], [7.154, 4.229, 1.005], [10.278, 3.095, 4.768], [2.92, 6.752, 3.926], [2.452, 10.17, 5.163], [3.533, 6.812, 1.239], [5.189, 0.423, 3.681], [8.405, 0.198, 8.147], [9.306, 6.108, 1.915], [6.682, 7.524, 3.736], [1.184, 9.709, 0.449], [4.84, 6.278, 8.63], [3.688, 5.828, 6.33], [8.886, 1.947, 10.543], [4.54, 8.448, 4.619], [7.929, 1.209, 4.976], [4.794, 2.86, 1.936], [3.946, 1.717, 6.059], [10.32, 1.406, 7.053], [8.209, 3.961, 3.716], [6.275, 6.633, 6.381], [5.504, 10.457, 6.37], [5.484, 3.188, 4.563], [0.201, 8.593, 2.301], [0.182, 6.769, 0.008], [4.298, 10.703, 8.815], [10.048, 10.176, 9.797], [1.68, 5.624, 9.074], [5.314, 4.16, 6.955], [0.562, 5.58, 4.596], [3.559, 0.558, 0.473], [2.758, 9.05, 2.603], [8.006, 9.24, 4.949], [10.566, 3.369, 8.727], [7.139, 8.984, 7.498], [6.858, 4.017, 8.935]], "Si": [[7.715, 1.37, 0.617], [5.136, 5.809, 7.106], [5.822, 3.106, 8.144], [9.489, 6.623, 0.425], [8.232, 8.052, 3.797], [1.871, 5.556, 3.679]]}}, "structure_relaxed_by_dft": {"cubic_cell_side_angstrom": 10.837, "positions_angstrom": {"Hf": [[6.5, 5.295, 10.399], [8.791, 8.902, 8.721], [6.393, 3.763, 2.744], [5.859, 1.338, 5.214], [6.204, 8.501, 5.691], [10.446, 7.215, 6.218], [3.843, 10.676, 2.38], [0.933, 9.984, 3.621], [3.327, 10.761, 6.867], [4.421, 2.349, 10.81], [6.932, 8.85, 0.848], [6.257, 10.667, 8.335], [4.723, 7.418, 2.8], [9.979, 9.744, 0.968], [2.367, 10.414, 9.848], [9.272, 1.842, 3.493], [1.035, 1.949, 1.398], [9.103, 10.808, 6.141], [3.664, 3.688, 5.568], [10.096, 1.322, 9.101], [2.906, 6.985, 8.431], [10.563, 5.392, 8.967], [3.52, 4.716, 1.589], [2.65, 8.055, 5.439], [9.844, 4.891, 3.373], [1.711, 7.748, 1.043], [0.068, 3.316, 6.597]], "O": [[6.863, 9.381, 9.783], [1.45, 5.601, 2.107], [2.045, 0.816, 2.781], [8.461, 8.766, 2.367], [5.204, 9.208, 1.779], [1.968, 3.436, 6.468], [3.626, 8.625, 7.139], [9.158, 6.878, 4.482], [7.628, 1.926, 2.152], [1.479, 7.242, 6.961], [2.599, 8.306, 9.918], [2.5, 3.144, 0.762], [0.921, 1.236, 10.356], [5.118, 5.384, 2.772], [10.509, 3.201, 2.241], [0.7, 8.364, 4.837], [8.784, 5.572, 10.175], [6.378, 6.977, 0.693], [8.865, 8.095, 0.0], [10.368, 0.541, 2.109], [4.459, 2.677, 8.855], [6.252, 1.395, 10.625], [1.736, 0.03, 8.039], [4.637, 4.513, 10.781], [6.386, 1.774, 7.367], [10.286, 5.218, 6.927], [8.067, 10.643, 0.848], [9.737, 7.173, 8.261], [9.846, 9.117, 6.864], [2.776, 4.151, 3.754], [10.318, 0.245, 4.551], [7.103, 4.194, 0.971], [10.252, 3.102, 4.742], [2.928, 6.699, 3.91], [2.455, 10.125, 5.133], [3.513, 6.777, 1.226], [5.187, 0.414, 3.648], [8.37, 0.21, 8.136], [9.226, 6.079, 1.921], [6.661, 7.501, 3.707], [1.176, 9.681, 0.484], [4.885, 6.254, 8.623], [3.68, 5.864, 6.344], [8.875, 1.959, 10.519], [4.525, 8.423, 4.59], [7.894, 1.206, 4.954], [4.775, 2.838, 1.904], [3.924, 1.714, 6.033], [10.278, 1.407, 7.022], [8.185, 3.916, 3.696], [6.287, 6.618, 6.343], [5.477, 10.421, 6.347], [5.459, 3.167, 4.532], [0.178, 8.538, 2.3], [0.164, 6.716, 0.015], [4.261, 10.679, 8.787], [10.034, 10.135, 9.755], [1.7, 5.595, 9.067], [5.308, 4.157, 6.904], [0.571, 5.568, 4.611], [3.533, 0.538, 0.474], [2.731, 8.991, 2.605], [7.995, 9.212, 4.92], [10.535, 3.357, 8.707], [7.13, 8.974, 7.446], [6.859, 4.001, 8.881]], "Si": [[7.679, 1.375, 0.597], [5.151, 5.801, 7.083], [5.811, 3.102, 8.094], [9.425, 6.588, 0.431], [8.212, 8.018, 3.772], [1.862, 5.518, 3.674]]}}, "run_times": ["melt and quench on the learned potential PET-MAD-S 1.6 (with VASP's single points, to correct its pressure), 5 runs (99 to 102 atoms): 6,500 to 8,728 s each on 4 vCPUs (AMD EPYC).", "r²SCAN+rVV10 relaxation in VASP, 6 runs (99 to 102 atoms): 274 to 486 s each on 16 vCPUs (AMD EPYC, Intel Xeon).", "r²SCAN response to a field in VASP, 4 runs (99 atoms): 993 to 1,808 s each on 16 vCPUs (AMD EPYC, Intel Xeon).", "r²SCAN+rVV10 force constants in VASP, 4 runs (99 atoms): 430 to 773 s each on 16 vCPUs (AMD EPYC, Intel Xeon).", "r²SCAN+rVV10 elastic constants in VASP, 6 runs (99 to 102 atoms): 820 to 2,600 s each on 16 vCPUs (AMD EPYC, Intel Xeon).", "HSE06 levels in VASP, 4 runs (99 atoms): 213 to 329 s each on 16 vCPUs (AMD EPYC, Intel Xeon).", "r²SCAN optical spectrum in VASP, 4 runs (99 atoms): 717 to 900 s each on 16 vCPUs (AMD EPYC).", "melt and quench on the learned potential PET-MAD-S 1.6 (99 atoms): 7,806 s on 4 vCPUs (AMD EPYC)."]}